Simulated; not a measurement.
{"formula": "Ba2Au3Al4Ge", "space_group": "P-4m2", "property": "optical response and colour of a metal", "method": {"name": "r²SCAN", "program": "dft", "known_error": "In our tests on 21 metals, its reflectance near 633 nm missed the measured one by 4 percentage points in the median, but by 19 to 28 in copper, TiN and AuAl₂, and in an earlier test by 38 in VN."}, "notes": ["The spectrum is that of independent particles, without local fields or spin–orbit coupling. The free electrons' damping isn't calculated, but taken as 0.1 eV. The transitions between bands are smeared by 0.1 eV, and their lifetimes, which would smooth peaks and dips, are left out.", "A reflectance is a flat surface's at normal incidence, and the colour is that of its mirror reflection in daylight. They and ε are means over polarisations. The film is free-standing and has that mean ε, and the sunlight is AM1.5G. The sphere is far smaller than the wavelength, and a value for a range is a mean over photon energy.", "r²SCAN puts the filled d bands of Au too high, so any transitions from them begin too low, in a true metal by some tenths of an eV.", "The lowest plasmon is taken as the first energy at which ε₁ rises through zero with an ε₂ under 2, or under 5 if that zero is sharp. The strongest peak of energy loss can lie far higher. Over 8 eV ε₁ often grazes zero, so the plasmon can be many eV wide, and another zero could have counted. Its energy hasn't been tested against measurement."], "structure": {"cell": {"a": 4.606, "c": 10.66}, "sites": [["Ba", "2g", 0, 0.5, 0.2469], ["Au", "1a", 0, 0, 0], ["Au", "2g", 0, 0.5, 0.6233], ["Al", "1c", 0.5, 0.5, 0.5], ["Al", "1d", 0, 0, 0.5], ["Al", "2g", 0, 0.5, 0.8717], ["Ge", "1b", 0.5, 0.5, 0]], "relaxed_in": "r²SCAN", "starting_structure": "a calculated one from the Alexandria database"}, "values": {"unscreened_plasma_energy_of_free_electrons_eV": 3.98, "least_unscreened_plasma_energy_over_polarisations_eV": 2.1, "polarisation_of_plasmon_and_onset": "across c", "lowest_plasmon_eV": 11.62, "interband_onset_eV": null, "reflectance_percent": {"450 nm": 51, "550 nm": 59, "633 nm": 57, "650 nm": 58}, "permittivity_at_633_nm": {"ε1": -4.7, "ε2": 17}, "interband_ε2": {"0.5 eV": 90, "0.75 eV": 54, "1 eV": 36, "1.25 eV": 26, "1.5 eV": 21, "2 eV": 17, "3 eV": 11, "5 eV": 5.5}, "plasmonic_quality_−ε1/ε2_at_633_nm": 0.28, "colour_CIELAB": {"L*": 80, "a*": -2, "b*": 6, "C*": 6}, "sunlight_absorbed_by_an_opaque_piece_percent": 37, "daylight_through_a_10_nm_film_percent": 28, "width_of_hyperbolic_range_eV": 0.0, "absorption_of_a_small_sphere_in_water_um2_per_um3": {"400 to 700 nm": 20, "700 to 1350 nm": 5.5}, "mean_interband_ε2_from_800_to_2500_nm": 41}, "ground_state": {"method": "r²SCAN", "program": "dft", "energy_above_hull_meV_per_atom": 54, "magnetic_order": "none"}, "notes_on_the_results": {"notes": ["The free electrons' plasma energy is 3.98 eV (4.6 across c and 2.1 along c). The plasmon is given for light polarised across c, where the crystal conducts best. With the transitions between bands, the lowest plasmon lies at 11.62 eV, where that polarisation's ε₁ rises through zero and ε₂, with the free electrons' part, is 1.1.", "For light polarised across c, the ε₂ of the transitions between bands is already over 1 at 0.3 eV, the lowest energy that is looked at, so no onset is given. A clear window, in which it stays under 1 just above the plasmon, is looked for only where the plasmon lies under 5 eV.", "At 633 nm, depending on the polarisation, it reflects 59% across c and 54% along c, a contrast of 5 points.", "The absorption of a small sphere of it in water has no strong, clear peak between 0.5 and 5 eV, but rises to 80 μm² per μm³ by 5 eV. The sphere's plasmon needs ε₁ near −3.5 and a small ε₂.", "From 3.54 eV to 4.12 eV, ε₁ is negative for one polarisation and positive for another, and that is the widest of several such stretches. But to count as hyperbolic it has to be larger in size than ε₂ in both, and no such range is 0.05 eV wide. Within that stretch it comes nearest at 4.00 eV, where ε is −4.1 + 6.9i across c and 1.9 + 9.3i along c."]}, "run_times": {"this_property": ["r²SCAN single point with independent-particle optics (10 atoms, 256 k-points, 128-point k-mesh for the optics, 128 bands, k·p interpolation between the k-points): 98 s on 4 vCPUs (AMD EPYC)."]}}